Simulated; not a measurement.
{"formula": "Sr2GaSbSe5", "space_group": "Cmc2_1", "property": "spin–orbit splittings at the band edges", "method": {"name": "r²SCAN with spin–orbit coupling", "program": "dft", "known_error": "In our tests on 11 semiconductors with no atom heavier than tellurium, r²SCAN's split-off energies were typically 5% under the measured ones (in Carrier and Wei, arXiv:cond-mat/0403409), while its gaps are usually too narrow, and its spin splittings have had only one test against measurement (Sakano et al., arXiv:1205.3005)."}, "notes": ["The bands, and so the gap, were made self-consistent with spin–orbit coupling, with no atom moved.", "Coordinates of k are in the reciprocal axes of the conventional cell.", "The remaining notes are on the crystal's structure and ground state.", "Without spin–orbit coupling, a narrow gap in r²SCAN+rVV10 of a compound of Sb, Te, Hg or Tl can be too wide as well as too narrow."], "structure": {"cell": {"a": 4.092, "b": 18.335, "c": 12.836}, "sites": [["Sr", "4a", 0, 0.1137, 0], ["Sr", "4a", 0, 0.1254, 0.3597], ["Ga", "4a", 0, 0.4445, 0.2582], ["Sb", "4a", 0, 0.2075, 0.655], ["Se", "4a", 0, 0.0323, 0.6548], ["Se", "4a", 0, 0.2863, 0.0054], ["Se", "4a", 0, 0.3176, 0.3183], ["Se", "4a", 0, 0.3506, 0.6782], ["Se", "4a", 0, 0.4943, 0.9204]], "relaxed_in": "r²SCAN+rVV10", "starting_structure": "a calculated one from the Alexandria database"}, "values": {"r²SCAN_gap_without_the_coupling_eV": 0.98, "r²SCAN_gap_with_the_coupling_eV": 0.96, "valence_top_at": "near k = (0.23, 0.98, 0)", "conduction_bottom_at": "Γ", "valence_spin_splitting_meV": 14, "conduction_spin_splitting_meV": 0, "conduction_spin_splitting_coefficient_α_eV_Å": 0.19}, "ground_state": {"method": "r²SCAN+rVV10", "program": "dft", "energy_above_hull_meV_per_atom": 9, "magnetic_order": "none"}, "notes_on_the_results": {"notes": ["Without the coupling, neither edge is a threefold level that lies clear of the other bands, so no split-off energy is given.", "Spins at the valence edge: the band's two branches lie 14 meV apart. The edge is a valley away from the k-points at which time reversal makes them meet, so it has no linear coefficient.", "Spins at the conduction edge: the band's two branches lie within 1 meV of each other. Near Γ they part by 2αk, with a linear coefficient α of 0.19 eV Å along [1 0 0] and next to nothing across it. The spins keep mostly to one axis, along [0 1 0]. Their component along it makes up 97% of their squared length, with each direction of k weighted by its splitting squared. Rashba's pattern makes up 34% of the spins' squared length, with the same weights."]}, "run_times": {"this_property": ["r²SCAN single point, 2 runs (18 atoms): 20 s (20 k-points) and 48 s (80 k-points) on 4 vCPUs (AMD EPYC).", "r²SCAN single point with band energies, 2 runs (18 atoms, 80 k-points): 19 s (bands at 11 k-points) and 34 s (bands at 69 k-points) on 16 vCPUs (AMD EPYC).", "r²SCAN+SOC single point with band energies (18 atoms, 40 k-points, with a search for the band edges over many further k-points): 2.0 min on 16 vCPUs (AMD EPYC).", "Together these used 51 vCPU-minutes."]}}